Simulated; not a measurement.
{"formula": "Cs2RbTiF6", "space_group": "P-1", "property": "refractive index and optical absorption", "method": {"name": "r²SCAN+U by independent particles, moved to HSE06's gap, without excitons, local fields, phonons or spin–orbit coupling", "program": "dft", "known_error": "We have no test on magnets, and in our tests on 54 other crystals with direct gaps over 1.2 eV, it missed the refractive index measured below the gap by 3% on average."}, "notes": ["In a magnet one shift for all transitions is crude, and those within an ion's own shell, which colour many such crystals, are missing.", "The onsets share the error of HSE06's gap. In our tests on 44 magnetic insulators of 3d metals, HSE06 missed the measured gap, mostly an edge of absorption, by 0.7 eV on average, and was usually too wide.", "Coordinates of k are in the reciprocal axes of the conventional cell.", "The remaining notes are on the crystal's structure and ground state.", "In our tests on five chlorides and bromides, the gap in r²SCAN with a U was up to 1.5 eV too narrow. We have tested no fluoride, whose gap may be several eV too narrow.", "r²SCAN+U can choose the wrong magnetic order, or give one to a crystal that really has none.", "A U can give moments to a compound with one d electron that really has none, as it does the metal SrVO₃, and VO₂, whose ions really pair.", "With a U, an order of the d orbitals can distort a crystal far more than it really does."], "caution": "Some of these results are doubtful; see the notes after them.", "structure": {"cell": {"a": 6.514, "b": 6.561, "c": 6.57, "alpha": 91.19, "beta": 119.48, "gamma": 119.02}, "sites": [["Cs", "2i", 0.499, 0.7471, 0.2503], ["Rb", "1a", 0, 0, 0], ["Ti", "1g", 0, 0.5, 0.5], ["F", "2i", 0.0083, 0.2976, 0.7261], ["F", "2i", 0.0503, 0.7414, 0.7269], ["F", "2i", 0.428, 0.6923, 0.6877]], "relaxed_in": "r²SCAN+U (U = 1.4 eV on Ti)", "starting_structure": "a calculated one from the Open Quantum Materials Database"}, "values": {"refractive_index_at_long_wavelengths": 1.5, "electronic_permittivity": 2.25, "refractive_index_at_589_nm": 1.51, "birefringence_at_long_wavelengths": 0.009, "birefringence_at_589_nm": 0.01, "abbe_number": 79, "onset_of_direct_absorption_at_1_per_μm_eV": 8.12, "onset_above_band_gap_eV": 4.81, "onset_of_direct_absorption_at_10_per_μm_eV": 8.33, "direct_absorption_at_589_nm_per_μm": 0, "efficiency_of_an_ideal_solar_cell_0.5_μm_thick_by_direct_absorption_percent": 0.0}, "ground_state": {"method": "r²SCAN+U", "program": "dft", "energy_above_hull_meV_per_atom": 0, "magnetic_order": "ferromagnetic", "kind_of_order_is_decided_in_this_method": false}, "notes_on_the_results": {"notes": ["Every transition is moved up by 1.29 eV, which makes the least direct gap 3.30 eV, as in HSE06. That is also its band gap.", "The transition across r²SCAN+U's least direct gap, at the zone-boundary point k = (0, 0.5, −0.5), is forbidden or nearly so: its Kane energy 2|p|²/m is under 0.01 eV. No transition at that point up to 3.0 eV higher has a mean Kane energy of 1 eV.", "Direct absorption that is under 1 per μm, but can still matter in a thick piece, begins at the least direct gap of 3.30 eV.", "Some polarisation reaches 1 per μm at 6.83 eV, but from 7.51 to 8.08 eV none does, and only at 8.14 eV do they all. The first polarisation lies at 52° from a and the last at 44° from c, 45° apart. In between, the strongest absorption falls back to 0.22 per μm, at 7.92 eV.", "Up to 10 eV, the mean ε₂, smoothed by 0.1 eV, has peaks of 0.83 at 8.5 eV and 1.1 at 9.2 eV.", "A weaker band lies below the main absorption, and the onset at 1 per μm may be either's.", "The remaining notes are on the crystal's structure and ground state.", "The crystal's relaxation began in space group I4/m with 10 atoms in the primitive cell, and didn't keep that symmetry.", "The magnetic order is undecided, since the lowest states are too close to rank with confidence."]}, "run_times": {"this_property": ["HSE06 single point with band energies (10 atoms, 60 k-points, bands at 6 k-points, spin-polarised): 45 s on 16 vCPUs (AMD EPYC).", "r²SCAN+U single point with independent-particle optics (10 atoms, 6×6×6 k-mesh, 86 bands, k·p interpolation between the k-points, spin-polarised): 53 s on 16 vCPUs (AMD EPYC).", "r²SCAN+U single point with independent-particle optics (10 atoms, 6×6×6 k-mesh, 1 k-point for the optics, 22 empty bands, spin-polarised): 48 s on 16 vCPUs (AMD EPYC).", "Together these used 39 vCPU-minutes."]}}